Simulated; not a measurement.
{"formula": "Sr2BN2I", "space_group": "P2_1/m", "property": "electric field gradients and quadrupole couplings", "method": {"name": "r²SCAN", "program": "dft", "known_error": "In our tests on 74 crystals, 83 quadrupole couplings of various elements lay typically 10% from the measured ones, and within 25% four times in five, though small ones can be far off."}, "notes": ["The gradients are for atoms at rest. Vzz is the tensor's principal value of largest size. A coupling is the size of eQVzz/h, for the isotope's tabulated quadrupole moment Q (Stone, IAEA, INDC(NDS)-0833, 2021). A site's number counts its element's sites in the structure's order.", "Spin–orbit coupling is left out, which can move the gradients at and beside I. In our tests it moved some heavy elements' by next to nothing, and Bi's in Bi₂Se₃ by over half.", "The remaining notes are on the crystal's structure and ground state.", "The gap in r²SCAN is typically 20 to 30% too narrow, by our tests."], "caution": "Some of these results are doubtful; see the notes after them.", "values": {"sites": {"Sr1": {"Vzz_1e21_V_per_m2": -6.7, "asymmetry": 0.94, "isotope": "87Sr", "quadrupole_coupling_size_MHz": 49.4, "highest_NQR_line_MHz": 7.61}, "Sr2": {"Vzz_1e21_V_per_m2": 7.11, "asymmetry": 0.75, "isotope": "87Sr", "quadrupole_coupling_size_MHz": 52.5, "highest_NQR_line_MHz": 8.33}, "Sr3": {"Vzz_1e21_V_per_m2": -6.3, "asymmetry": 0.97, "isotope": "87Sr", "quadrupole_coupling_size_MHz": 46.4, "highest_NQR_line_MHz": 7.11}, "Sr4": {"Vzz_1e21_V_per_m2": 9.68, "asymmetry": 0.39, "isotope": "87Sr", "quadrupole_coupling_size_MHz": 71.4, "highest_NQR_line_MHz": 11.7}, "B1": {"Vzz_1e21_V_per_m2": -3.58, "asymmetry": 0.0, "isotope": "11B", "quadrupole_coupling_size_MHz": 3.51, "highest_NQR_line_MHz": 1.75}, "B2": {"Vzz_1e21_V_per_m2": -3.52, "asymmetry": 0.01, "isotope": "11B", "quadrupole_coupling_size_MHz": 3.45, "highest_NQR_line_MHz": 1.73}, "N1": {"Vzz_1e21_V_per_m2": -0.8, "asymmetry": 0.46, "isotope": "14N", "quadrupole_coupling_size_MHz": 0.397, "highest_NQR_line_MHz": 0.343}, "N2": {"Vzz_1e21_V_per_m2": -0.56, "asymmetry": 0.25, "isotope": "14N", "quadrupole_coupling_size_MHz": 0.278, "highest_NQR_line_MHz": 0.226}, "N3": {"Vzz_1e21_V_per_m2": -0.73, "asymmetry": 0.2, "isotope": "14N", "quadrupole_coupling_size_MHz": 0.362, "highest_NQR_line_MHz": 0.29}, "N4": {"Vzz_1e21_V_per_m2": -0.66, "asymmetry": 0.58, "isotope": "14N", "quadrupole_coupling_size_MHz": 0.325, "highest_NQR_line_MHz": 0.291}, "I1": {"Vzz_1e21_V_per_m2": -6.13, "asymmetry": 0.72, "Vzz_axis": "along b", "isotope": "127I", "quadrupole_coupling_size_MHz": 102, "highest_NQR_line_MHz": 28.3}, "I2": {"Vzz_1e21_V_per_m2": -7.12, "asymmetry": 0.09, "Vzz_axis": "along b", "isotope": "127I", "quadrupole_coupling_size_MHz": 118, "highest_NQR_line_MHz": 35.5}}}, "structure": {"cell": {"a": 10.323, "b": 4.225, "c": 13.294, "beta": 91.24}, "sites": [["Sr", "2e", 0.0756, 0.25, 0.4038], ["Sr", "2e", 0.1944, 0.25, 0.8842], ["Sr", "2e", 0.6044, 0.25, 0.3259], ["Sr", "2e", 0.6483, 0.25, 0.8699], ["B", "2e", 0.1613, 0.25, 0.6474], ["B", "2e", 0.5836, 0.25, 0.1043], ["N", "2e", 0.053, 0.25, 0.5904], ["N", "2e", 0.2694, 0.25, 0.7056], ["N", "2e", 0.4776, 0.25, 0.1606], ["N", "2e", 0.6955, 0.25, 0.0549], ["I", "2e", 0.0792, 0.25, 0.1419], ["I", "2e", 0.6529, 0.25, 0.5966]], "relaxed_in": "r²SCAN", "starting_structure": "a measured one from the Crystallography Open Database"}, "ground_state": {"method": "r²SCAN", "program": "dft", "energy_above_hull_meV_per_atom": 0, "magnetic_order": "none"}, "notes_on_the_results": {"notes": ["By Löwdin's projections, I1's p orbital along the axis of Vzz holds 1.80 electrons, and the two across it 1.77 each on average; I2's p orbital along the axis of Vzz holds 1.81 electrons, and the two across it 1.77 each on average. These counts move charge from anions to cations, so they compare only between sites with like neighbours, and to about 0.03 electron. In our tests an imbalance of under 0.2 electron followed the gradient poorly.", "Where the asymmetry is near 1, Vzz's sign and axis say little."]}, "run_times": {"this_property": ["r²SCAN single point with electric field gradients (24 atoms, 72 k-points): 11 s on 16 vCPUs (AMD EPYC).", "r²SCAN single point (24 atoms, 72 k-points): 20 s on 16 vCPUs (AMD EPYC).", "Together these used 8.3 vCPU-minutes."]}}